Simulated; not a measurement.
{"formula": "KZr2(PO4)3", "space_group": "R-3c", "property": "Bader charges", "method": {"name": "r²SCAN, with Bader's analysis of the density", "program": "our DFT code", "known_error": "In our tests on over 100 crystals, our DFT code's and VASP's mean charges of an element differed by 0.01 e in the median, and by about 0.3 e at most, in perchlorates, where our DFT code's match a calculation with all the electrons."}, "notes": ["A Bader charge is not an oxidation state: in a salt it's usually smaller, and in an alloy it also counts how the atoms share the space.", "Our own script averages the atoms' charges, and gives any maximum of the density on a bond between two like atoms of a non-metal or metalloid to those atoms.", "The remaining notes are on the crystal's structure and ground state.", "The gap in r²SCAN is typically 20 to 30% too narrow, by our tests."], "values": {"mean_charges_e": {"K": 0.9, "Zr": 2.83, "P": 3.91, "O": -1.52}, "mean_basin_volumes_Å3": {"K": 21.3, "Zr": 10.0, "P": 2.8, "O": 17.3}}, "structure": {"cell": {"a": 8.78, "c": 23.976}, "sites": [["K", "6b", 0, 0, 0], ["Zr", "12c", 0, 0, 0.1492], ["P", "18e", 0.2872, 0, 0.25], ["O", "36f", 0.0256, 0.1987, 0.9045], ["O", "36f", 0.0413, 0.2098, 0.1988]], "relaxed_in": "r²SCAN", "starting_structure": "a measured one from the Crystallography Open Database"}, "ground_state": {"method": "r²SCAN", "program": "our DFT code", "energy_above_hull_meV_per_atom": 0, "magnetic_order": "none"}, "notes_on_the_results": {"notes": ["The basins leave out 4% of the cell, where the density is under 0.001 electrons per bohr³."]}, "run_times": {"this_property": ["Our DFT code, r²SCAN single point with Bader charges (36 atoms, 108 k-points): 21 s on 16 vCPUs (AMD EPYC)."]}}